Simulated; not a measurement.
{"formula": "LiScNiGe", "space_group": "F-43m", "property": "relaxed structure and formation energy", "method": {"name": "r²SCAN", "program": "dft", "known_error": "On alloys and other crystals with few anions or none in our tests, it missed measured formation enthalpies by 0.05 eV per atom and volumes by 1.5% on average. Its competing phases and elements may have used any of our builds. Put on one zero, their energies agreed within 0.13 meV per atom in nine of ten, but about one magnetic run in fifty ended in another state."}, "notes": ["A learned potential took the relaxation's first steps, and DFT finished it. No distortion of lower symmetry was looked for, except any that an order of spins or orbitals brings, so the crystal may be unstable against one.", "The hull is built from a list of measured and predicted phases of these elements, in the same method. Most of those were relaxed by a learned potential and then loosely by DFT, which in a few left the potential's cell as it was.", "In our tests the cohesive energies of 22 transition metals missed by 0.4 eV per atom on average, and a compound carries its elements' errors in proportion.", "Our list of phases has no other structure of this formula, so none was compared.", "In an intermetallic compound, boride, carbide or silicide of a transition metal, the gap in r²SCAN can be too wide as well as too narrow."], "structure": {"cell": {"a": 6.014}, "sites": [["Li", "4a", 0, 0, 0], ["Sc", "4c", 0.25, 0.25, 0.25], ["Ni", "4b", 0.5, 0.5, 0.5], ["Ge", "4d", 0.75, 0.75, 0.75]], "relaxed_in": "r²SCAN", "before_relaxation": {"source": "a calculated one from the Open Quantum Materials Database", "space_group": "F-43m", "cell": {"a": 6.065}, "sites": [["Li", "4a", 0, 0, 0], ["Sc", "4c", 0.25, 0.25, 0.25], ["Ni", "4b", 0.5, 0.5, 0.5], ["Ge", "4d", 0.75, 0.75, 0.75]]}}, "values": {"formation_energy_eV_per_atom": -0.647, "energy_above_hull_meV_per_atom": 5, "cohesive_energy_eV_per_atom": 4.18, "band_gap_eV": 0.75, "gap_is_direct": false, "least_direct_gap_eV": 1.14, "density_g_per_cm3": 5.6, "volume_Å3_per_atom": 13.59, "magnetic_order": "none", "dimensions_of_bonding": 3, "is_polar": false, "nearest_neighbours_Å": {"Li–Ge": 2.6, "Li–Sc": 2.6, "Sc–Ni": 2.6}, "neighbours": {"Li": "4 Ge at 2.60 Å, 4 Sc at 2.60 Å and 6 Ni at 3.01 Å", "Sc": "4 Li at 2.60 Å, 4 Ni at 2.60 Å and 6 Ge at 3.01 Å", "Ni": "4 Sc at 2.60 Å, 4 Ge at 2.60 Å and 6 Li at 3.01 Å", "Ge": "4 Li at 2.60 Å, 4 Ni at 2.60 Å and 6 Sc at 3.01 Å"}, "lowest_mixture_of_other_formulas": [{"formula": "ScNiGe", "space_group": "Pnma", "share_of_atoms": 0.434, "formation_energy_eV_per_atom": -0.849, "structure_is_from": "the Materials Project"}, {"formula": "Li15Ge4", "space_group": "I-43d", "share_of_atoms": 0.25, "formation_energy_eV_per_atom": -0.357, "structure_is_from": "the Materials Project"}, {"formula": "ScNi2", "space_group": "Fd-3m", "share_of_atoms": 0.158, "formation_energy_eV_per_atom": -0.488, "structure_is_from": "the Materials Project"}, {"formula": "LiScGe", "space_group": "P-62m", "share_of_atoms": 0.158, "formation_energy_eV_per_atom": -0.742, "structure_is_by_analogy": true}], "energy_above_that_mixture_meV_per_atom": 5}, "notes_on_the_results": {"notes": ["The formation energy is relative to bcc Li, hcp Sc (ferromagnetic in r²SCAN, unlike the real metal; the moments lower that metal by about 40 meV per Sc atom), ferromagnetic fcc Ni and diamond Ge.", "The relaxed crystal is itself among the listed phases, one from our own calculations.", "No moments survive from a start with parallel spins.", "The band gap is indirect, from a point near k = (0.23, 0.23, 0) to a point near k = (0.53, 0, 0). The least direct gap lies at a point near k = (0.25, 0.25, 0). Here k is in the reciprocal axes of the conventional cell."]}, "run_times": {"relaxation_and_ground_state": ["The learned potential PET-OMat, first guess at the structure, which DFT may not use (4 atoms): 7 s on 4 vCPUs (AMD EPYC).", "r²SCAN single point, 3 runs (4 atoms): from 5 s (9×9×9 k-mesh) to 7 s (864 k-points) on 4 vCPUs, summing to 19 s.", "r²SCAN relaxation (4 atoms, 7×7×7 k-mesh, 4 steps): 8 s on 4 vCPUs (AMD EPYC).", "r²SCAN single point with band energies, 3 runs (4 atoms, 432 k-points): from 6 s (bands at 36 k-points) to 7 s (bands at 38 k-points) on 4 vCPUs (AMD EPYC), summing to 20 s.", "Together these used 3.6 vCPU-minutes."]}}